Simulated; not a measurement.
{"formula": "LuCu3Fe4O12", "space_group": "Im-3", "property": "magnetic ordering temperature, exchange couplings and magnons", "method": {"name": "r²SCAN linear response, with a classical Monte Carlo", "program": "The DFT code and UppASD 6.0.2"}, "notes": ["The spins are turned slightly, with all the electrons free to relax, and the energy is mapped on E = −Σ J e·e over pairs of unit vectors, so a positive J favours parallel spins.", "The magnons are from linear spin-wave theory without anisotropy.", "The response leaves out the U with which the crystal was relaxed.", "The Curie–Weiss temperature is much rougher than an ordering temperature, and can have the wrong sign where couplings compete.", "A coupling's neighbours are the number of such pairs that an atom of its first site has, on average.", "With the same couplings, quantum spins S would have mean-field and Curie–Weiss temperatures (S + 1)/S times as large as these classical ones.", "The remaining notes are on the crystal's structure and ground state.", "The measured crystal that matches it was made under high pressure, and may be only metastable at normal pressure.", "In our tests on oxides, the gap in r²SCAN with a U missed measured ones by 0.5 eV on average, and was about as often too wide as too narrow.", "r²SCAN+U can choose the wrong magnetic order, or give one to a crystal that really has none."], "caution": "Some of these results are doubtful; see the notes after them.", "values": {"neel_temperature_K": 582, "mean_field_temperature_K": 807, "curie_weiss_temperature_K": -828, "model_keeps_the_order": true, "magnon_bandwidth_meV": 95, "fastest_magnon_speed_km_per_s": 29, "mean_spins_with_what_they_induce_μB": {"Fe": 4.67}, "chief_couplings": [{"pair": "Fe–Fe", "distance_Å": 3.68, "neighbours": 6, "spins": "opposed", "J_meV": -34.6}, {"pair": "Fe–Fe", "distance_Å": 5.2, "neighbours": 6, "spins": "parallel", "J_meV": -1.8}, {"pair": "Fe–Fe", "distance_Å": 5.2, "neighbours": 6, "spins": "parallel", "J_meV": 1.0}, {"pair": "Fe–Fe", "distance_Å": 7.35, "neighbours": 6, "spins": "parallel", "J_meV": 1.1}]}, "structure": {"cell": {"a": 7.353}, "sites": [["Lu", "2a", 0, 0, 0], ["Cu", "6b", 0, 0.5, 0.5], ["Fe", "8c", 0.25, 0.25, 0.25], ["O", "24g", 0, 0.1646, 0.3065]], "relaxed_in": "r²SCAN+U (U = 3 eV on Cu and 2.5 eV on Fe)", "starting_structure": "a measured one from the Crystallography Open Database"}, "ground_state": {"method": "r²SCAN+U", "program": "dft", "energy_above_hull_meV_per_atom": 66, "magnetic_order": "antiferromagnetic"}, "notes_on_the_results": {"notes": ["In this calculation it is an insulator, with a gap of 0.50 eV. That is judged on a k-mesh, between whose points so narrow a gap may close.", "All of one atom's couplings add up to: Fe +209 meV. In such a sum each counts as positive where it favours this order. The model fades them out between 7 and 14 Å, and each sum is of the faded ones, though the chief couplings are given whole. In the model, parallel spins lie 211 meV per spin above this order, with the structure held.", "In the model this order is stable against every small turn, so no spiral, canting or other order lies lower.", "The response is on a k-mesh of 125 points, with a smearing of 0.05 eV.", "For Cr, Mn, Fe and Ni, r²SCAN's couplings are usually too strong (judging by Alaei et al., arXiv:2504.15764). Classical spins order too low, which partly hides that in the temperature.", "Once relaxed, the crystal with parallel spins lies only 41.4 meV per spin above this order, which is far less than in the model. So that state has another structure or other moments, which the model leaves out.", "The remaining notes are on the crystal's structure and ground state.", "Against the structure on which the magnetic orders were first compared, the lowest one's relaxation shifts atoms by up to 0.10 Å."]}, "run_times": {"this_property": ["r²SCAN single point (40 atoms, 54 k-points, spin-polarised, light settings): 30 s on 16 vCPUs (AMD EPYC).", "r²SCAN single point with exchange couplings (40 atoms, 5×5×5 k-mesh, spin-polarised): 13 min on 16 vCPUs (Intel Xeon).", "UppASD, classical Heisenberg Monte Carlo temperature scan with the model's ground state and spin waves (8 spins and 1,000 couplings per cell, supercells of some thousands of spins): 2.1 min on 2 vCPUs (AMD EPYC).", "Together these used 3.6 vCPU-hours."]}}